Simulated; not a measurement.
{"property": "XPS core-level shifts at a defect", "host": "quartz-type GeO₂", "formula": "GeO2", "space_group": "P3_121", "defect": "a vacancy of O next to a vacancy of O", "symbol": "v_O–v_O(+2)", "charge": 2, "series": ["Core-level shifts of the host's atoms around native defects in quartz-type GeO₂"], "method": "Every value is calculated by DFT, and not measured, in the plane-wave PAW program VASP 6.6.1. The cell has 126 sites, on a lattice from r²SCAN in our DFT code, with one mean-value k-point, a cutoff of 410 eV, a finer grid for the density than usual and the PAW files Ge_d_GW and O. The start is the lowest state of this charge in an earlier search of many sites, shapes and spins, in r²SCAN and HSE06. Its relaxation is in the meta-GGA r²SCAN, as a closed shell. That state's bonds, charges and core levels are used to choose at most three atoms, within 5.5 Å of the defect. On that structure, r²SCAN, the screened hybrid HSE06 and the GGA PBEsol give each one's binding energy as the difference of two total energies (ΔSCF), without and with a whole core hole. Its electron leaves the cell, the valence electrons relax, and the atoms and the other core electrons are held. The hole has no spin, and there is no spin–orbit coupling. Such an energy holds a constant of the PAW file, so only its shift is given, from a reference in the same supercell. Our own code aligns each cell with the perfect one by its far atoms' core levels, and takes out the potential of a charged defect's images, as Kumagai and Oba's point charges (Phys. Rev. B 89, 195205) in the crystal's calculated static permittivity. Bader charges are from critic2, with the smooth valence density summed in the whole density's basins, so they can differ from all-electron ones. The warm-ups start from neutral atoms' density, which in a charged cell draws a harmless warning from VASP's mixer (BRMIX).", "definitions": "A positive shift is to a higher binding energy. It's that between two peaks of one sample, with one Fermi level, in the limit of few defects. A defect that moves the Fermi level also moves all the peaks together, which isn't counted. A charged defect's own potential is counted, with no screening by free carriers or by a nearby defect of the other sign. The initial-state part is from the Kohn–Sham core level in the ground state, and the screening part is the rest, which is negative where the electrons screen the hole better than at the reference. The final state is the one that an SCF with a closed shell reached, and there are no satellites, widths or intensities. Few atoms lie beside a dilute defect, so a shift doesn't show that its peak could be seen. A small v is a vacancy.", "lab_check": "This method missed its lab check, whose mark was a mean miss of 25%. On 36 shifts of a host's atom with one or two known bonds changed, r²SCAN's mean miss was 0.63 eV, or 56% of the measured shifts' mean size (59% in HSE06 and 52% in PBEsol). Of the 34 that were measured at 0.3 eV or more, it gave 33 the right sign and 1 almost no shift, but it gave the smaller shift of Si–H in silicon the wrong sign. All are lines of O, C, Si, Ge or As, so no metal's line was checked, and none was measured at a lone defect in a bulk crystal. They are of the same bond at a surface, at an interface or in a film, where its strain, screening and charge differ. Our shift was too large in 13 of the 14 where our defect was charged (mostly O–H), and too small in 15 of the 22 where it was neutral. On 6 shifts between two forms of a guest, mostly in heavily doped or implanted samples, r²SCAN's mean miss was 2.55 eV (89%), with every sign right. Most of that miss is from two shifts in SiO₂ between forms of opposite charge, which it made about 2.5 times too large.", "known_error": "In our tests in r²SCAN, a cell about twice as large moved 35 shifts at 16 charged defects by a mean 0.02 eV (1.5% of their mean size) and at most 0.08, and 12 shifts at 6 neutral ones by a mean 0.04 eV (6%) and at most 0.15, at a deep defect in silicon. A cutoff of 600 eV with harder PAW files for the light elements moved 20 shifts by a mean 0.01 eV (0.7%). Like atoms' core levels in the perfect cells differ by up to 0.04 eV, and mostly by under 0.01, so a shift of under 0.1 eV means little. Searching 61 defects again, with three times the random moves, found a lower state at 7 of their 183 stable charges (4%).", "notes": ["In r²SCAN the core levels of the atoms far from v_O–v_O(+2) scatter by 0.25 eV, so its alignment is less sure, and any error in that moves all its shifts alike.", "Any electrons in the empty site are counted in its neighbours' Bader charges, and can be shared out unevenly among like atoms, so only their sum is reliable."], "lines": [{"line": "Ge 2p", "atom": "Ge3", "which": "the Ge whose bonds the defect changes most, or one of several such, which is on or near a site of its own, 1.3 Å from the nearest part of the defect", "neighbours_in_r²SCAN": "2 O at 1.80 to 1.83 Å", "Bader_charge_in_r²SCAN_e": 1.38, "against": "the line of Ge in the perfect crystal", "shift_eV": {"r²SCAN": 0.06, "HSE06": 0.06, "PBEsol": 0.14}, "agreement_between_methods": "The three methods don't settle the sign, as at least one is within 0.1 eV of zero. They span 0.08 eV.", "parts_in_r²SCAN_eV": {"initial_state": -0.06, "screening": 0.12}, "alignment_and_images_included_in_r²SCAN_eV": 0.78, "reference_sites_in_r²SCAN": [{"neighbours": "4 O at 1.75 to 1.76 Å", "Bader_charge_e": 2.52}]}, {"line": "O 1s", "atom": "O10", "which": "the O whose bonds the defect changes most, or one of several such, which is on or near a site of its own, 1.9 Å from the nearest part of the defect", "neighbours_in_r²SCAN": "3 Ge at 1.88 to 1.92 Å", "Bader_charge_in_r²SCAN_e": -1.28, "against": "the line of O in the perfect crystal", "shift_eV": {"r²SCAN": 2.34, "HSE06": 2.39, "PBEsol": 2.25}, "agreement_between_methods": "The three methods agree on the sign. They span 0.14 eV, or 6% of their mean size.", "parts_in_r²SCAN_eV": {"initial_state": 2.64, "screening": -0.3}, "alignment_and_images_included_in_r²SCAN_eV": 0.59, "reference_sites_in_r²SCAN": [{"neighbours": "2 Ge at 1.75 to 1.76 Å", "Bader_charge_e": -1.26}]}, {"line": "Ge 2p", "atom": "Ge2", "which": "of the Ge at and around the defect, the one with the largest initial-state shift, which is part of the defect itself, on no site of Ge's own or sharing one", "neighbours_in_r²SCAN": "4 O at 1.72 to 1.92 Å", "Bader_charge_in_r²SCAN_e": 2.48, "against": "the line of Ge in the perfect crystal", "shift_eV": {"r²SCAN": 1.5, "HSE06": 1.55, "PBEsol": 1.44}, "agreement_between_methods": "The three methods agree on the sign. They span 0.11 eV, or 7% of their mean size.", "parts_in_r²SCAN_eV": {"initial_state": 1.56, "screening": -0.06}, "alignment_and_images_included_in_r²SCAN_eV": 0.69, "reference_sites_in_r²SCAN": [{"neighbours": "4 O at 1.75 to 1.76 Å", "Bader_charge_e": 2.52}]}], "structure_in_r²SCAN": {"shape": "One Ge lies between the sites, with 4 O at 1.71 to 1.92 Å. One Ge lies between the sites, with 4 O at 1.72 to 1.92 Å. A 2-fold site of O is empty, 3.01 Å from the Ge and 5.74 Å from the Ge. A 2-fold site of O is empty, 5.66 Å from the Ge and 3.10 Å from the Ge. A 4-fold site of Ge is empty, 1.28 Å from the Ge. A 4-fold site of Ge is empty, 1.37 Å from the Ge.", "largest_force_eV_per_Å": 0.03, "triplet_above_the_closed_shell_at_this_structure_and_k_point_eV": 3.04, "nearest_and_most_shifted_atoms": {"columns": "atom, x, y and z (Å from the defect's middle), Bader charge (e), and initial-state shift (eV; Ge 2p and O 1s) from its own site in the perfect crystal, or for one of the defect's own atoms from its reference", "rows": ["Ge1 2.850 -1.683 -2.779 +2.49 +1.53", "Ge2 -2.900 1.651 2.834 +2.48 +1.56", "Ge3 -0.748 -0.503 0.143 +1.38 -0.06", "O4 3.783 -1.729 -1.341 -1.28 +1.05", "O5 -3.360 2.377 1.347 -1.28 +1.09", "O6 1.669 -2.938 -2.696 -1.23 +1.10", "O7 2.059 -0.231 -3.309 -1.23 +1.25", "O8 -3.431 0.004 2.811 -1.24 +1.19", "O9 -1.245 1.660 3.342 -1.23 +1.21", "O10 4.218 -1.938 -4.107 -1.28 +2.64", "O11 -3.779 2.762 4.137 -1.28 +2.64", "O12 -0.673 -1.826 1.362 -1.26 +0.03", "O13 -1.277 -1.501 -1.297 -1.24 +0.03", "O14 -1.109 1.502 -2.359 -1.26 +0.64", "O15 1.847 -0.193 2.356 -1.26 +0.67", "O16 3.751 0.661 0.377 -1.25 +0.80", "Ge17 -5.574 3.121 3.717 +2.49 +1.27", "Ge18 4.457 -0.838 -5.614 +2.49 +1.30", "Ge19 -2.919 3.520 5.660 +2.49 +1.31"]}, "primitive_cell_Å": ["4.9873 0.0000 0.0000", "-2.4936 4.3191 0.0000", "0.0000 0.0000 5.6746"], "supercell_matrix": [[0, 1, -2], [2, -1, 0], [-3, -2, 0]], "nearest_image_Å": 12.4}, "run_times": ["r²SCAN relaxation in VASP, with core levels and a triplet's single point (124 atoms): 1,934 s on 16 vCPUs (Intel Xeon).", "r²SCAN relaxation of the perfect cell in VASP, with core levels (126 atoms): 855 s on 16 vCPUs (AMD EPYC).", "r²SCAN single point in VASP, and its Bader charges in critic2, 2 runs (124 to 126 atoms): 512 to 618 s each on 16 vCPUs (AMD EPYC).", "r²SCAN single points without a core hole and with each, in VASP, from a semilocal warm-up, 3 runs (124 to 126 atoms): 599 to 727 s each on 16 vCPUs (AMD EPYC).", "HSE06 single point without a core hole, in VASP, from a semilocal warm-up, 2 runs (124 to 126 atoms): 1,054 to 1,327 s each on 16 vCPUs (AMD EPYC).", "HSE06 single point with a core hole, in VASP, from a semilocal warm-up, 5 runs (124 to 126 atoms): 909 to 1,577 s each on 16 vCPUs (AMD EPYC, Intel Xeon).", "PBEsol single points without a core hole and with each, in VASP, from a semilocal warm-up, 3 runs (124 to 126 atoms): 282 to 647 s each on 16 vCPUs (AMD EPYC).", "PBEsol single point without a core hole, in VASP, from a semilocal warm-up (126 atoms): 123 s on 16 vCPUs (AMD EPYC)."]}